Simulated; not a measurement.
{"formula": "Y2Pd2Al3", "space_group": "C2/m", "property": "electric field gradients and quadrupole couplings", "method": {"name": "r²SCAN", "program": "our DFT code", "known_error": "In our tests on 74 crystals, 83 quadrupole couplings of various elements lay typically 10% from the measured ones, and within 25% four times in five, though small ones can be far off."}, "notes": ["The gradients are for atoms at rest. Vzz is the tensor's principal value of largest size. A coupling is the size of eQVzz/h, for the isotope's tabulated quadrupole moment Q (Stone, IAEA, INDC(NDS)-0833, 2021). A site's number counts its element's sites in the structure's order.", "The gradient at Pd is what is left of large parts that cancel. In our repeats of gradients over 0.3 × 10²¹ V/m² that passed our other checks, our DFT code's and VASP's sizes differed by over a quarter at 3 of 36 sites of Pd and 12 of 55 of Pt."], "caution": "Some of these results are doubtful; see the notes after them.", "structure": {"cell": {"a": 10.185, "b": 4.28, "c": 6.897, "beta": 115.26}, "sites": [["Y", "4i", 0.3538, 0, 0.2212], ["Pd", "4i", 0.3639, 0, 0.7792], ["Al", "2a", 0, 0, 0], ["Al", "4i", 0.1273, 0, 0.4384]], "relaxed_in": "r²SCAN", "starting_structure": "a calculated one from the Alexandria database"}, "values": {"sites": {"Y": {"Vzz_1e21_V_per_m2": -4.66, "asymmetry": 0.9}, "Pd": {"Vzz_1e21_V_per_m2": -4.86, "asymmetry": 0.88, "isotope": "105Pd", "quadrupole_coupling_size_MHz": 77.5, "highest_NQR_line_MHz": 20.9}, "Al1": {"Vzz_1e21_V_per_m2": 1.41, "asymmetry": 0.97, "isotope": "27Al", "quadrupole_coupling_size_MHz": 4.99, "highest_NQR_line_MHz": 1.33}, "Al2": {"Vzz_1e21_V_per_m2": 1.78, "asymmetry": 0.11, "Vzz_axis": "along a", "isotope": "27Al", "quadrupole_coupling_size_MHz": 6.32, "highest_NQR_line_MHz": 1.89}}}, "ground_state": {"method": "r²SCAN", "program": "our DFT code", "energy_above_hull_meV_per_atom": 40, "magnetic_order": "none"}, "notes_on_the_results": {"notes": ["By Löwdin's projections, Al1's p orbital along the axis of Vzz holds 0.77 electrons, and the two across it 0.89 each on average; Al2's p orbital along the axis of Vzz holds 0.71 electrons, and the two across it 0.81 each on average. These counts move charge from anions to cations, so they compare only between sites with like neighbours, and to about 0.03 electron. In our tests an imbalance of under 0.2 electron followed the gradient poorly.", "At Y and Pd, a coarser mesh of k-points may change the gradient by up to a quarter, or by 0.04 × 10²¹ V/m² where it is small.", "Where the asymmetry is near 1, Vzz's sign and axis say little."]}, "run_times": {"this_property": ["Our DFT code, r²SCAN single point with electric field gradients, 2 runs (7 atoms): 11 s (1,323 k-points) and 19 s (2,916 k-points) on 16 vCPUs (AMD EPYC).", "Our DFT code, r²SCAN single point (7 atoms, 672 k-points): 6 s on 16 vCPUs (AMD EPYC).", "Together these used 9.6 vCPU-minutes."]}}